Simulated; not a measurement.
{"formula": "NaAgS2O3·H2O", "space_group": "Pc", "property": "band gap", "method": {"name": "HSE06, without phonons or spin–orbit coupling, but for the values that name the coupling", "program": "dft", "known_error": "In our tests on 80 compounds of Cu or Ag, HSE06 missed the measured gap by 0.35 eV on average, and was usually too narrow."}, "values": {"band_gap_eV": 3.29, "gap_type": "direct", "valence_top_at": "Γ", "conduction_bottom_at": "Γ", "least_direct_gap_eV": 3.29, "band_gap_with_spin_orbit_eV": 3.26}, "structure": {"cell": {"a": 7.712, "b": 9.174, "c": 7.729, "beta": 96.8}, "sites": [["Na", "2a", 0, 0.0117, 0], ["Na", "2a", 0.4916, 0.0572, 0.5101], ["Ag", "2a", 0.0295, 0.4344, 0.0439], ["Ag", "2a", 0.5363, 0.4487, 0.8248], ["H", "2a", 0.1489, 0.2062, 0.2972], ["H", "2a", 0.2853, 0.1993, 0.1678], ["H", "2a", 0.6766, 0.176, 0.821], ["H", "2a", 0.7792, 0.2215, 0.6736], ["S", "2a", 0.2005, 0.2, 0.7333], ["S", "2a", 0.2117, 0.4203, 0.7925], ["S", "2a", 0.7052, 0.2003, 0.1974], ["S", "2a", 0.7211, 0.4164, 0.1219], ["O", "2a", 0.0217, 0.1506, 0.7517], ["O", "2a", 0.1605, 0.1929, 0.1747], ["O", "2a", 0.236, 0.1812, 0.5515], ["O", "2a", 0.3302, 0.1265, 0.8559], ["O", "2a", 0.5286, 0.1737, 0.2442], ["O", "2a", 0.6605, 0.2109, 0.7011], ["O", "2a", 0.7344, 0.1113, 0.0438], ["O", "2a", 0.8394, 0.1762, 0.3438]], "relaxed_in": "r²SCAN", "starting_structure": "a calculated one from the Materials Project"}, "ground_state": {"method": "r²SCAN", "program": "dft", "energy_above_hull_meV_per_atom": 47, "band_gap_eV": 2.38, "magnetic_order": "none"}, "notes_on_the_results": {"notes": ["The gap with spin–orbit coupling is HSE06's, less the 0.03 eV that the coupling takes from the gap in r²SCAN on this structure."]}, "run_times": {"this_property": ["HSE06 single point with band energies (40 atoms, 3×3×3 k-mesh, bands at 5 k-points): 51 s on 32 vCPUs (AMD EPYC).", "r²SCAN+SOC single point with band energies (40 atoms, 3×3×3 k-mesh, with a search for the band edges over many further k-points): 2.7 min on 16 vCPUs (AMD EPYC).", "Together these used 70 vCPU-minutes.", "Of these, the runs added for a study of the band edges with spin–orbit coupling (methods run: r²SCAN+SOC) used 43 vCPU-minutes.", "A calculation may also rest on runs that weren't added for it."]}}